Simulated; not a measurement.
{"material": "SrTiO₃/BaTiO₃ on SrTiO₃(001)", "family": "junctions of perovskite oxides", "design": {"substrate": "SrTiO3", "face": "001", "first": "SrTiO3", "second": "BaTiO3"}, "junction": "SrTiO₃/BaTiO₃ on SrTiO₃(001)", "structure": "perovskite", "substrate": "SrTiO₃", "face": "(001)", "method": {"program": "dft", "version": "0.2.0 for most permittivities and relaxations of superlattices", "settings": "PAW at 520 eV. Each layer is relaxed in r²SCAN as a strained bulk crystal. Its band edges are those of a dielectric-dependent hybrid, which is PBE0 with its share of exact exchange set once to the inverse of the layer's electronic permittivity in r²SCAN. r²SCAN adds the shifts from a finer k-mesh and from spin–orbit coupling. The potentials at the atoms of an r²SCAN superlattice line up the two layers, whose middles are held while the interfaces relax, and the barriers are the mean of its two interfaces'."}, "check_against_measurements": {"summary": "The barrier for holes was compared with five measured junctions (Schafranek et al., 2011; Treske et al., 2015; Baniecki et al., 2017; Kim et al., 2019; Hoffmann et al., 2026), which are too few for a verdict. Two of the five are photoemission values that their authors think 0.3 and 0.4 eV too small, and two more junctions were left out since laboratories disagree. Its mean error was 0.58 eV in a value, more than the measured values' mean size of 0.34 eV, and 0.43 eV in a change between two junctions, which beats predicting no change (0.73 eV) only through one of the five. Two barriers calculated as 1.1 eV were measured as 0.16 and 0.30 eV, and one calculated as −0.54 eV as 0.15 eV. HSE06, which hadn't been chosen beforehand, did better on the same five, with 0.37 eV in a value and 0.16 eV in a change. The barrier for electrons did worse than predicting no change, with a mean error of 1.2 eV on six junctions, whose values were derived from valence offsets and gaps, or from tunnelling fits that their authors call underestimates (Kim et al., 2017 and 2019; Cho et al., 2021). Alloys and the gaps are unchecked.", "properties": {"barrier for holes": {"bar": "missed, with too few cases, an error in a change of 0.43 eV, against a bar of 0.35 and 0.73 for predicting no change, and an error in a value of 0.58 eV, against a bar of 0.17", "least_change_taken_as_resolved": "0.75 eV"}}, "failed": {"barrier for electrons": "an error in a change of 0.83 eV, against a bar of 0.13 and 0.27 for predicting no change"}}, "warnings": "An alloy is one small ordered cell, the interfaces are undoped, and the atoms don't vibrate. Whether a layer could be grown, or would relax its strain, separate or take another structure, is untested. Each bulk layer keeps a centre of inversion, so a ferroelectric is calculated unpolarised. The superlattice's free planes can polarise. In five junctions with a titanate, barring their moves in the plane changed the r²SCAN line-up by up to 0.05 eV. Relaxed in the DFT code's r²SCAN, eleven alloys' lattice constants lay from 0.1% below to 0.8% above the interpolated ones, so an alloy's strains can be out by that much. Two B cations in equal amounts are in rock-salt order, whose gap may be far from a random alloy's. The layers share an AO plane at one interface and a BO₂ plane at the other, and the barriers are the mean of the two. Those planes leave no charge even where the cations' valences differ, so any electron gas is left out.", "definitions": "The barrier for electrons is the second layer's conduction edge less the first's, and that for holes is the first's valence edge less the second's. Of the four methods, the last is the result, and the only one that the check against measurements speaks of. The substrate only sets the lattice in the plane. Strain is positive under tension, against a lattice that in an alloy is interpolated linearly between calculated ones.", "barriers_from_the_first_layer_into_the_second_eV": {"r²SCAN": {"electrons": -0.112, "holes": -0.037}, "HSE06": {"electrons": -0.156, "holes": -0.006}, "dielectric-dependent hybrid": {"electrons": -0.173, "holes": -0.07}, "that hybrid with spin–orbit coupling": {"electrons": -0.174, "holes": -0.069}}, "calculated_alignment": "between straddling and staggered, as one barrier is under 0.1 eV", "layers": [{"material": "SrTiO₃", "is_an_ordered_model_of_an_alloy": false, "strains_along_the_cell_vectors_in_the_plane_percent": [0.0, 0.0], "principal_strains_in_the_plane_percent": [0.0, 0.0], "strain_along_the_growth_percent": -0.07, "mean_bonds_A": {"Ti–O": 1.955}, "mean_B_O_B_angles_degrees": {"in the plane": 174.8, "across the plane": 172.7}, "electronic_permittivity_r2scan": 5.65, "share_of_exact_exchange": 0.177, "orbitals_of_the_edges_r2scan": {"valence": {"O 2p": 0.995, "Ti 3d": 0.005}, "conduction": {"Ti 3d": 1.0}}, "gap_eV": {"r²SCAN": 2.306, "HSE06": 3.384, "dielectric-dependent hybrid": 3.457, "that hybrid with spin–orbit coupling": 3.447}, "structure_before_relaxing_A": {"symbols": ["O", "O", "O", "O", "O", "O", "O", "O", "O", "O", "O", "O", "Ti", "Ti", "Ti", "Ti", "Sr", "Sr", "Sr", "Sr"], "cell": [[5.524, 0.0, 0.0], [0.0, 5.524, 0.0], [0.0, 0.0, 7.812]], "positions": [[1.2429, 1.5191, -0.195303], [4.0049, 1.2429, 0.195303], [1.5191, 4.2811, -0.195303], [4.2811, 4.0049, 0.195303], [0.276196, 0.0, 1.953], [2.485804, 2.762, 1.953], [1.2429, 1.5191, 4.101303], [4.0049, 1.2429, 3.710697], [1.5191, 4.2811, 4.101303], [4.2811, 4.0049, 3.710697], [-0.276196, 0.0, 5.859], [3.038196, 2.762, 5.859], [0.0, 0.0, 0.0], [2.762, 2.762, 0.0], [0.0, 0.0, 3.906], [2.762, 2.762, 3.906], [2.762, 0.0, 1.953], [0.0, 2.762, 1.953], [2.762, 0.0, 5.859], [0.0, 2.762, 5.859]]}, "structure_after_relaxing_A": {"symbols": ["O", "O", "O", "O", "O", "O", "O", "O", "O", "O", "O", "O", "Ti", "Ti", "Ti", "Ti", "Sr", "Sr", "Sr", "Sr"], "cell": [[5.524, 0.0, 0.0], [0.0, 5.524, 0.0], [0.0, 0.0, 7.806598]], "positions": [[1.380011, 1.382032, 7.718395], [4.142011, 1.379968, 0.088204], [1.381989, 4.144032, 7.718395], [4.143989, 4.141968, 0.088204], [0.123908, 0.000296, 1.95165], [2.638092, 2.762296, 1.95165], [1.380011, 1.382032, 3.991503], [4.142011, 1.379968, 3.815095], [1.381989, 4.144032, 3.991503], [4.143989, 4.141968, 3.815095], [5.400092, -0.000296, 5.854949], [2.885908, 2.761704, 5.854949], [0.0, -0.0, -0.0], [2.762, 2.762, -0.0], [0.0, -0.0, 3.903299], [2.762, 2.762, 3.903299], [2.764419, -0.000317, 1.95165], [-0.002419, 2.761683, 1.95165], [2.759581, 0.000317, 5.854949], [0.002419, 2.762317, 5.854949]]}}, {"material": "BaTiO₃", "is_an_ordered_model_of_an_alloy": false, "strains_along_the_cell_vectors_in_the_plane_percent": [-2.21, -2.21], "principal_strains_in_the_plane_percent": [-2.21, -2.21], "strain_along_the_growth_percent": 1.7, "mean_bonds_A": {"Ti–O": 1.979}, "mean_B_O_B_angles_degrees": {"in the plane": 180.0, "across the plane": 180.0}, "electronic_permittivity_r2scan": 6.0, "share_of_exact_exchange": 0.167, "orbitals_of_the_edges_r2scan": {"valence": {"O 2p": 1.0}, "conduction": {"Ti 3d": 1.0}}, "gap_eV": {"r²SCAN": 2.156, "HSE06": 3.223, "dielectric-dependent hybrid": 3.214, "that hybrid with spin–orbit coupling": 3.203}, "structure_before_relaxing_A": {"symbols": ["O", "O", "O", "O", "O", "O", "O", "O", "O", "O", "O", "O", "Ti", "Ti", "Ti", "Ti", "Ba", "Ba", "Ba", "Ba"], "cell": [[5.524, 0.0, 0.0], [0.0, 5.524, 0.0], [0.0, 0.0, 8.095968]], "positions": [[1.2429, 1.5191, -0.202422], [4.0049, 1.2429, 0.202422], [1.5191, 4.2811, -0.202422], [4.2811, 4.0049, 0.202422], [0.276169, 0.0, 2.023992], [2.485831, 2.762, 2.023992], [1.2429, 1.5191, 4.250406], [4.0049, 1.2429, 3.845562], [1.5191, 4.2811, 4.250406], [4.2811, 4.0049, 3.845562], [-0.276169, 0.0, 6.071976], [3.038169, 2.762, 6.071976], [0.0, 0.0, 0.0], [2.762, 2.762, 0.0], [0.0, 0.0, 4.047984], [2.762, 2.762, 4.047984], [2.762, 0.0, 2.023992], [0.0, 2.762, 2.023992], [2.762, 0.0, 6.071976], [0.0, 2.762, 6.071976]]}, "structure_after_relaxing_A": {"symbols": ["O", "O", "O", "O", "O", "O", "O", "O", "O", "O", "O", "O", "Ti", "Ti", "Ti", "Ti", "Ba", "Ba", "Ba", "Ba"], "cell": [[5.524, 0.0, 0.0], [0.0, 5.524, 0.0], [0.0, 0.0, 8.123792]], "positions": [[1.380992, 1.381013, 8.123798], [4.142992, 1.380987, -5e-06], [1.381008, 4.143013, 8.123798], [4.143008, 4.142987, -5e-06], [5e-06, 1.4e-05, 2.030948], [2.761995, 2.762014, 2.030948], [1.380992, 1.381013, 4.061891], [4.142992, 1.380987, 4.061901], [1.381008, 4.143013, 4.061891], [4.143008, 4.142987, 4.061901], [5.523995, -1.4e-05, 6.092844], [2.762005, 2.761986, 6.092844], [0.0, 0.0, 0.0], [2.762, 2.762, 0.0], [0.0, 0.0, 4.061896], [2.762, 2.762, 4.061896], [2.76201, 2.3e-05, 2.030948], [-1e-05, 2.762023, 2.030948], [2.76199, -2.3e-05, 6.092844], [1e-05, 2.761977, 6.092844]]}}], "superlattice": {"thicknesses_A": {"BaTiO₃": 22.3, "SrTiO₃": 25.4}, "atoms_held": [1, 3, 6, 8, 11, 14, 17, 20, 23, 26, 29, 31, 34, 36, 39, 42, 45, 48, 51, 53, 56, 59, 63, 66, 70, 73, 76, 79, 82, 85, 89, 92, 95, 98, 102, 105, 108, 111, 115, 118], "structure_before_relaxing_A": {"symbols": ["O", "O", "O", "O", "O", "O", "O", "O", "O", "O", "O", "O", "O", "O", "O", "O", "O", "O", "O", "O", "O", "O", "O", "O", "O", "O", "O", "O", "O", "O", "O", "O", "O", "Ti", "Ti", "Ti", "Ti", "Ti", "Ti", "Ti", "Ti", "Ti", "Ti", "Ti", "Ba", "Ba", "Ba", "Ba", "Ba", "Ba", "Ba", "Ba", "Ba", "Ba", "Ba", "O", "O", "O", "O", "O", "O", "O", "O", "O", "O", "O", "O", "O", "O", "O", "O", "O", "O", "O", "O", "O", "O", "O", "O", "O", "O", "O", "O", "O", "O", "O", "O", "O", "O", "O", "O", "O", "O", "O", "Ti", "Ti", "Ti", "Ti", "Ti", "Ti", "Ti", "Ti", "Ti", "Ti", "Ti", "Ti", "Ti", "Sr", "Sr", "Sr", "Sr", "Sr", "Sr", "Sr", "Sr", "Sr", "Sr", "Sr", "Sr", "Sr"], "cell": [[5.524, 0.0, 0.0], [0.0, 5.524, 0.0], [0.0, 0.0, 47.711872]], "positions": [[1.380992, 1.381013, 6e-06], [1.380992, 1.381013, 8.123798], [1.380992, 1.381013, 16.24759], [4.142992, 1.380987, 8.123787], [4.142992, 1.380987, 16.247579], [1.381008, 4.143013, 6e-06], [1.381008, 4.143013, 8.123798], [1.381008, 4.143013, 16.24759], [4.143008, 4.142987, 8.123787], [4.143008, 4.142987, 16.247579], [5e-06, 1.4e-05, 2.030948], [5e-06, 1.4e-05, 10.15474], [5e-06, 1.4e-05, 18.278532], [2.761995, 2.762014, 2.030948], [2.761995, 2.762014, 10.15474], [2.761995, 2.762014, 18.278532], [1.380992, 1.381013, 4.061891], [1.380992, 1.381013, 12.185683], [1.380992, 1.381013, 20.309475], [4.142992, 1.380987, 4.061901], [4.142992, 1.380987, 12.185693], [4.142992, 1.380987, 20.309485], [1.381008, 4.143013, 4.061891], [1.381008, 4.143013, 12.185683], [1.381008, 4.143013, 20.309475], [4.143008, 4.142987, 4.061901], [4.143008, 4.142987, 12.185693], [4.143008, 4.142987, 20.309485], [5.523995, 5.523986, 6.092844], [5.523995, 5.523986, 14.216636], [2.762005, 2.761986, 6.092844], [2.762005, 2.761986, 14.216636], [2.762005, 2.761986, 22.340428], [0.0, 0.0, -0.0], [0.0, 0.0, 8.123792], [0.0, 0.0, 16.247584], [2.762, 2.762, 8.123792], [2.762, 2.762, 16.247584], [0.0, 0.0, 4.061896], [0.0, 0.0, 12.185688], [0.0, 0.0, 20.30948], [2.762, 2.762, 4.061896], [2.762, 2.762, 12.185688], [2.762, 2.762, 20.30948], [2.76201, 2.3e-05, 2.030948], [2.76201, 2.3e-05, 10.15474], [2.76201, 2.3e-05, 18.278532], [5.52399, 2.762023, 2.030948], [5.52399, 2.762023, 10.15474], [5.52399, 2.762023, 18.278532], [2.76199, 5.523977, 6.092844], [2.76199, 5.523977, 14.216636], [1e-05, 2.761977, 6.092844], [1e-05, 2.761977, 14.216636], [1e-05, 2.761977, 22.340428], [1.380011, 1.382032, 24.203874], [1.380011, 1.382032, 32.010472], [1.380011, 1.382032, 39.81707], [4.142011, 1.379968, 24.380281], [4.142011, 1.379968, 32.186879], [4.142011, 1.379968, 39.993477], [4.142011, 1.379968, 0.088204], [1.381989, 4.144032, 24.203874], [1.381989, 4.144032, 32.010472], [1.381989, 4.144032, 39.81707], [4.143989, 4.141968, 24.380281], [4.143989, 4.141968, 32.186879], [4.143989, 4.141968, 39.993477], [4.143989, 4.141968, 0.088204], [0.123908, 0.000296, 26.243727], [0.123908, 0.000296, 34.050325], [0.123908, 0.000296, 41.856923], [2.638092, 2.762296, 26.243727], [2.638092, 2.762296, 34.050325], [2.638092, 2.762296, 41.856923], [1.380011, 1.382032, 28.28358], [1.380011, 1.382032, 36.090178], [1.380011, 1.382032, 43.896776], [4.142011, 1.379968, 28.107172], [4.142011, 1.379968, 35.91377], [4.142011, 1.379968, 43.720368], [1.381989, 4.144032, 28.28358], [1.381989, 4.144032, 36.090178], [1.381989, 4.144032, 43.896776], [4.143989, 4.141968, 28.107172], [4.143989, 4.141968, 35.91377], [4.143989, 4.141968, 43.720368], [5.400092, 5.523704, 22.340428], [5.400092, 5.523704, 30.147026], [5.400092, 5.523704, 37.953624], [5.400092, 5.523704, 45.760222], [2.885908, 2.761704, 30.147026], [2.885908, 2.761704, 37.953624], [2.885908, 2.761704, 45.760222], [0.0, 0.0, 24.292077], [0.0, 0.0, 32.098675], [0.0, 0.0, 39.905273], [2.762, 2.762, 24.292077], [2.762, 2.762, 32.098675], [2.762, 2.762, 39.905273], [2.762, 2.762, -0.0], [0.0, 0.0, 28.195376], [0.0, 0.0, 36.001974], [0.0, 0.0, 43.808572], [2.762, 2.762, 28.195376], [2.762, 2.762, 36.001974], [2.762, 2.762, 43.808572], [2.764419, 5.523683, 26.243727], [2.764419, 5.523683, 34.050325], [2.764419, 5.523683, 41.856923], [5.521581, 2.761683, 26.243727], [5.521581, 2.761683, 34.050325], [5.521581, 2.761683, 41.856923], [2.759581, 0.000317, 22.340428], [2.759581, 0.000317, 30.147026], [2.759581, 0.000317, 37.953624], [2.759581, 0.000317, 45.760222], [0.002419, 2.762317, 30.147026], [0.002419, 2.762317, 37.953624], [0.002419, 2.762317, 45.760222]]}, "structure_after_relaxing_A": {"symbols": ["O", "O", "O", "O", "O", "O", "O", "O", "O", "O", "O", "O", "O", "O", "O", "O", "O", "O", "O", "O", "O", "O", "O", "O", "O", "O", "O", "O", "O", "O", "O", "O", "O", "Ti", "Ti", "Ti", "Ti", "Ti", "Ti", "Ti", "Ti", "Ti", "Ti", "Ti", "Ba", "Ba", "Ba", "Ba", "Ba", "Ba", "Ba", "Ba", "Ba", "Ba", "Ba", "O", "O", "O", "O", "O", "O", "O", "O", "O", "O", "O", "O", "O", "O", "O", "O", "O", "O", "O", "O", "O", "O", "O", "O", "O", "O", "O", "O", "O", "O", "O", "O", "O", "O", "O", "O", "O", "O", "O", "Ti", "Ti", "Ti", "Ti", "Ti", "Ti", "Ti", "Ti", "Ti", "Ti", "Ti", "Ti", "Ti", "Sr", "Sr", "Sr", "Sr", "Sr", "Sr", "Sr", "Sr", "Sr", "Sr", "Sr", "Sr", "Sr"], "cell": [[5.524, 0.0, 0.0], [0.0, 5.524, 0.0], [0.0, 0.0, 47.711872]], "positions": [[1.380295, 1.381305, -0.045599], [1.380992, 1.381013, 8.123798], [1.379084, 1.381722, 16.247359], [4.142992, 1.380987, 8.123787], [4.142243, 1.38174, 16.249062], [1.380275, 4.143187, -0.045563], [1.381008, 4.143013, 8.123798], [1.379103, 4.142685, 16.24739], [4.143008, 4.142987, 8.123787], [4.142175, 4.142717, 16.249052], [0.008426, 0.000205, 2.038549], [5e-06, 1.4e-05, 10.15474], [0.000756, 0.00043, 18.27611], [2.752181, 2.762169, 2.038588], [2.761995, 2.762014, 10.15474], [2.756786, 2.762413, 18.275778], [1.380379, 1.381095, 4.06522], [1.380992, 1.381013, 12.185683], [1.389108, 1.370025, 20.33007], [4.142415, 1.381122, 4.059701], [4.142992, 1.380987, 12.185693], [4.128951, 1.371472, 20.31579], [1.380369, 4.143086, 4.065238], [1.381008, 4.143013, 12.185683], [1.388979, 4.155449, 20.329989], [4.142347, 4.143142, 4.059673], [4.143008, 4.142987, 12.185693], [4.128732, 4.154349, 20.315718], [5.52272, 5.524064, 6.095312], [5.523995, 5.523986, 14.216636], [2.76258, 2.762063, 6.095298], [2.762005, 2.761986, 14.216636], [2.77699, 2.76281, 22.295609], [-0.004771, 0.000446, -0.001157], [0.0, 0.0, 8.123792], [-0.000907, 0.000334, 16.246622], [2.762, 2.762, 8.123792], [2.760508, 2.762331, 16.246937], [0.000365, 0.000306, 4.062247], [0.0, 0.0, 12.185688], [-0.002674, 0.000832, 20.310298], [2.760488, 2.762304, 4.062272], [2.762, 2.762, 12.185688], [2.763193, 2.762837, 20.310672], [2.761526, 0.000243, 2.031752], [2.76201, 2.3e-05, 10.15474], [2.760176, 0.000485, 18.278714], [5.523174, 2.762242, 2.031774], [5.52399, 2.762023, 10.15474], [5.522395, 2.76248, 18.276845], [2.761935, 5.524089, 6.094277], [2.76199, 5.523977, 14.216636], [-0.000543, 2.762088, 6.094281], [1e-05, 2.761977, 14.216636], [-0.000425, 2.762823, 22.302483], [1.395447, 1.368319, 24.276073], [1.380011, 1.382032, 32.010472], [1.380119, 1.381751, 39.829829], [4.135654, 1.373771, 24.337263], [4.142011, 1.379968, 32.186879], [4.142116, 1.380084, 39.983341], [4.142327, 1.381259, -0.004933], [1.395263, 4.157324, 24.276192], [1.381989, 4.144032, 32.010472], [1.381774, 4.143738, 39.829797], [4.135254, 4.15247, 24.337056], [4.143989, 4.141968, 32.186879], [4.143722, 4.142165, 39.983331], [4.142197, 4.14339, -0.004892], [0.06486, 0.000663, 26.24072], [0.123908, 0.000296, 34.050325], [0.090794, 2.3e-05, 41.859305], [2.693693, 2.762784, 26.240655], [2.638092, 2.762296, 34.050325], [2.671276, 2.762042, 41.859248], [1.380103, 1.382071, 28.257031], [1.380011, 1.382032, 36.090178], [1.380269, 1.381701, 43.862627], [4.143337, 1.382222, 28.131633], [4.142011, 1.379968, 35.91377], [4.142299, 1.38065, 43.761487], [1.380188, 4.143009, 28.257115], [1.381989, 4.144032, 36.090178], [1.381329, 4.143622, 43.86254], [4.143386, 4.142761, 28.131623], [4.143989, 4.141968, 35.91377], [4.143242, 4.142734, 43.761449], [5.49654, 5.524704, 22.295652], [5.415571, 5.524278, 30.146921], [5.400092, 5.523704, 37.953624], [5.473481, 5.524168, 45.767052], [2.869726, 2.762242, 30.146921], [2.885908, 2.761704, 37.953624], [2.811672, 2.762276, 45.767099], [0.006311, 0.001009, 24.291445], [0.0, 0.0, 32.098675], [-0.003619, 6e-05, 39.905115], [2.759265, 2.763016, 24.291811], [2.762, 2.762, 32.098675], [2.765687, 2.762072, 39.905097], [2.765058, 2.762446, -0.001104], [-0.005067, 0.000529, 28.194195], [0.0, 0.0, 36.001974], [0.004372, -0.000121, 43.810697], [2.766759, 2.762529, 28.19429], [2.762, 2.762, 36.001974], [2.757099, 2.761884, 43.810657], [2.762862, 5.524742, 26.232625], [2.764419, 5.523683, 34.050325], [2.762846, 5.523782, 41.860586], [5.525555, 2.762695, 26.245925], [5.521581, 2.761683, 34.050325], [5.523212, 2.761737, 41.860676], [2.762355, 0.000754, 22.293734], [2.75864, 0.000425, 30.142759], [2.759581, 0.000317, 37.953624], [2.76242, 0.00023, 45.765391], [0.002979, 2.762428, 30.144107], [0.002419, 2.762317, 37.953624], [-0.001092, 2.762201, 45.765447]]}}, "run_times": ["r²SCAN relaxation of a strained layer in the DFT code, 2 runs (20 atoms): 23 to 38 s each on 16 vCPUs (AMD EPYC).", "r²SCAN bands and permittivity of a strained layer in the DFT code (20 atoms): 263 s on 16 vCPUs (AMD EPYC).", "r²SCAN, HSE06, dielectric-dependent hybrid and spin–orbit levels of a strained layer in the DFT code, 2 runs (20 atoms): 61 to 81 s each on 16 vCPUs (AMD EPYC).", "r²SCAN relaxation of a strained layer in the DFT code, 2 runs (20 atoms): 35 to 36 s each on 16 vCPUs (Intel Xeon).", "r²SCAN bands and permittivity of a strained layer in the DFT code (20 atoms): 29 s on 16 vCPUs (AMD EPYC).", "r²SCAN relaxation of the superlattice (120 atoms): 299 s on 16 vCPUs (Intel Xeon)."]}